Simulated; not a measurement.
{"formula": "Pt5Se4", "space_group": "P2_1/c", "property": "orbital make-up of the electronic states", "method": {"name": "r²SCAN, with Löwdin's projections of the states", "program": "our DFT code", "known_error": "In our tests on 61 crystals, our DFT code and VASP agreed within 0.05 eV on a centre and 1 point on a share nine times in ten, but another choice of orbitals often changes a share by 10 to 60% of itself, and typically moves a centre by 0.1 eV, or by 0.3 for an early metal's d and 0.7 for a metal's p."}, "notes": ["Our DFT code projects the states on free atoms' orbitals, made orthogonal by Löwdin's method, and our own script averages over energy, so counts and shares are approximate.", "A shell's centre is the mean energy of the middle 80% of its filled states, over all its element's atoms, and its marks are the means around their 10% and 90% points. Its count includes its share of the bonds, so a formally empty shell has one too.", "Energies are from the Fermi level, and states are counted down to −12 eV, or −17 for Se 4p. A shell may have gaps between its marks, so its centre is a mean and needn't be a level. Weight in a distant band can pull a mark far out, and the centre too.", "Densities of states are of both spins, and are converged to about 5%, except beside narrow peaks and in dips. Those at the Fermi level are averaged over about 0.1 eV, so beside a steep edge they take in its tail.", "The rest of the states lies in shells that aren't named, such as most elements' outer s, or in no orbital, as between the atoms. Most metals' empty p shells aren't projected on, so their neighbours' counts and shares take in part of that weight.", "These states are calculated without spin–orbit coupling, which would split Pt 5d and Se 4p."], "values": {"filled_shells": {"Pt 5d": {"electrons_per_atom": 8.8, "centre_eV": -3.43, "lower_mark_eV": -5.9, "upper_mark_eV": -1.4}, "Se 4p": {"electrons_per_atom": 4.3, "centre_eV": -4.58, "lower_mark_eV": -7.1, "upper_mark_eV": -1.2}}, "states_at_the_fermi_level_per_eV_per_atom": 0.31, "mean_states_per_eV_per_atom_in_ranges_from_the_fermi_level": {"−1.5 to 0 eV": 0.55, "−0.3 to 0 eV": 0.34, "0 to 0.3 eV": 0.25, "0 to 1.5 eV": 0.37}, "shares_at_the_fermi_level_percent": {"Pt 5d": 45, "Se 4p": 40, "the rest": 15}, "states_at_the_fermi_level_per_eV_per_atom_of_its_element": {"Pt 5d": 0.26, "Se 4p": 0.28}}, "structure": {"cell": {"a": 6.622, "b": 4.647, "c": 11.211, "beta": 101.6}, "sites": [["Pt", "2a", 0, 0, 0], ["Pt", "4e", 0.2231, 0.1616, 0.673], ["Pt", "4e", 0.3315, 0.6684, 0.0023], ["Se", "4e", 0.0886, 0.1351, 0.3622], ["Se", "4e", 0.4861, 0.5399, 0.3559]], "relaxed_in": "r²SCAN", "starting_structure": "a measured one from the Crystallography Open Database"}, "ground_state": {"method": "r²SCAN", "program": "our DFT code", "energy_above_hull_meV_per_atom": 0, "magnetic_order": "none"}, "notes_on_the_results": {"notes": ["Within 1.5 eV of the Fermi level the density of states, per eV and atom and averaged over about 0.1 eV, is highest (1.27) at the lower end of that range. Within 1.5 eV of the Fermi level it is lowest (0.21) at +0.30 eV."]}, "run_times": {"this_property": ["Our DFT code, r²SCAN single point with density of states (18 atoms, 192 k-points, 840-point k-mesh for the density of states): 66 s on 16 vCPUs (AMD EPYC)."]}}